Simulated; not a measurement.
{"formula": "MgZnSe2", "space_group": "P3m1", "property": "point defect", "of": {"defect": "Al on Zn's site"}, "method": {"name": "HSE06 supercell at one k-point, with the atoms held where r²SCAN+rVV10 left them after a search in PBEsol, and corrected for its size", "program": "VASP 6.6.1, with our DFT code for the band gap and the permittivities, and pydefect 0.10.1 for the correction"}, "notes": ["Charges from +1 to −1 were calculated, in a supercell of 48 atoms whose images lie 10.6 Å apart. There, at one mean-value k-point, away from Γ, VASP relaxed eleven defect structures with PBEsol, and then, with r²SCAN+rVV10, the best at each charge that the defect held. A relaxation stops, often at its first step in the second functional, once it is predicted to gain under 4 meV more in the first or 8 meV in the second, and that gain is counted. One that runs out of steps may have up to 50 meV left. The size correction (after Kumagai and Oba) uses a static permittivity of 8.0 to 8.1 by axis.", "Only the nearest neighbours are listed, so longer bonds may be left out.", "The remaining notes are on the crystal's structure and ground state.", "The gap in r²SCAN+rVV10 is typically 20 to 30% too narrow, by our tests."], "caution": "Some of these results are doubtful; see the notes after them.", "structure": {"cell": {"a": 4.086, "c": 6.706}, "sites": [["Mg", "1a", 0, 0, 0], ["Zn", "1b", "1/3", "2/3", 0.4989], ["Se", "1a", 0, 0, 0.6157], ["Se", "1b", "1/3", "2/3", 0.1341]], "relaxed_in": "r²SCAN+rVV10", "starting_structure": "a calculated one from the Open Quantum Materials Database"}, "values": {"host_band_gap_eV": 2.77, "stable_charges": [1, 0], "transition_levels": [{"charges": "+1/0", "above_valence_band_eV": 2.74, "below_conduction_band_eV": 0.04, "kind": "shallow donor"}]}, "ground_state": {"method": "r²SCAN+rVV10", "program": "our DFT code", "energy_above_hull_meV_per_atom": 33, "magnetic_order": "none"}, "notes_on_the_results": {"notes": ["VASP then ran HSE06 on two of the defect's structures and on the perfect cell, with the atoms held. Those are the states that were stable in r²SCAN or might become so, and the hybrid hasn't tested any other charge. The valence-band top is the perfect cell's highest level, moved by r²SCAN's step from its k-point to the true top, and the gap of 2.8 eV is HSE06's by our DFT code.", "As the Fermi level rises through the gap, the defect's charge goes from +1 to 0. (+1/0) is shallow: no deeper state of its electron was found, and a hydrogen-like model with a calculated band mass of 0.17 free-electron masses binds it by roughly 0.035 eV. No negative state was found to be stable in the gap.", "Counting from the valence-band top, the study from r²SCAN+rVV10's energies, in the same gap, has (+1/0) shallow, about 0.035 eV from the conduction-band bottom by a hydrogen-like model.", "At a charge of +1, it has 4 Se at 2.39 to 2.43 Å, where Zn had 4 Se at 2.45 to 2.49 Å.", "In HSE06 some of the charge is in a band at a charge of 0, so that state is left out.", "These further numbers aren't settled. A state at a charge of 0 isn't counted, since some of the charge is in a band. If it is counted, then by HSE06's own states, at +1 and 0, (+1/0) lies 0.63 eV inside the conduction band. The energy of so spread an electron depends on the cell. At its one k-point, the perfect crystal's lowest empty level lies 1.08 eV above the conduction-band bottom, and the electron gains up to 0.11 eV by exchange with itself.", "A shallow level's depth isn't the hybrid's own, since the model takes its mass and permittivity from the study in r²SCAN. HSE06 often makes so wide a gap too narrow, by a few tenths of an eV or, in the widest, by over 2 eV, so levels may lie further from one edge or both than is given, and one just inside the true gap may be missed.", "The remaining notes are on the crystal's structure and ground state.", "Another structure of this formula, one from Alexandria in space group Pna2_1, lies 9 meV per atom below the crystal."], "on_the_method": {"known_error": "Twenty donors' levels were 0.13 eV from measured ones on average, but the eight deeper than 0.1 eV were 0.3 off and the worst 1.2."}}, "run_times": {"this_property": ["Our DFT code, r²SCAN single point, 2 runs (4 atoms): 5 s (450 k-points) and 6 s (144 k-points) on 4 vCPUs (AMD EPYC).", "Our DFT code, r²SCAN single point with band energies, 2 runs (4 atoms, 144 k-points): 4 s (bands at 4 k-points) and 6 s (bands at 82 k-points) on 4 vCPUs (AMD EPYC).", "Our DFT code, HSE06 single point (4 atoms, 144 k-points): 14 s on 16 vCPUs (AMD EPYC).", "Our DFT code, r²SCAN single point with band energies (4 atoms, 240 k-points, bands at 4 k-points): 7 s on 4 vCPUs (AMD EPYC).", "Our DFT code, r²SCAN DFPT Γ-point phonons, permittivity and Born charges with their ground state (4 atoms, 196 k-points, further k-points of its own for the field's response): 58 s on 4 vCPUs (AMD EPYC).", "pydefect, finite-size charge corrections, 14 runs: 2 to 3 s each on 4 vCPUs (AMD EPYC), summing to 36 s.", "Its runs, timed or not, include those on the perfect crystal, and the semilocal search for the defect's structures."]}}